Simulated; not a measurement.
{"material": "amorphous Si₀.₈Be₀.₂O₁.₈ on GaAs", "family": "amorphous insulators on silicon, germanium and other cubic channels", "design": {"channel": "GaAs", "host": "Si", "guest": "Be", "share": 0.2, "nitrogen": 0}, "what": "one periodic stack of amorphous Si₀.₈Be₀.₂O₁.₈ and GaAs(001), with two interfaces", "formula": "Be11Ga48As40O111Si44", "method": "A stack is periodic, with two abrupt interfaces on GaAs(001), and has no native oxide, interlayer, hydrogen or fixed charge. Both of the channel's faces end in Ga. The insulator has just enough extra anions to take the electrons of the faces' cut bonds. The insulator was melted and quenched between the faces by the learned potential PET-MAD, with every mass set to 25 u, under restraints that keep the channel whole, its back bonds free of anions, the anions apart and the film unpolarised. Then r²SCAN relaxed it for up to about eight steps at one k-point, with the channel's inner planes held, and lined up the two sides by the potentials at their atoms. The insulator's edges are medians over 6 cells of the glass alone, which PET-MAD quenched and r²SCAN relaxed. They are from PBE0 with 1/ε∞ of exact exchange, in one snapshot of PET-MAD's zero-point and 300 K vibrations. The channel's edges are HSE06's at r²SCAN's lattice, with the valence edge raised as spin–orbit coupling raises r²SCAN's. The code is our DFT code, but for the channel's lattice and spin–orbit shift and the glass's ε∞, which are VASP's.", "check_against_measurements": {"summary": "This method failed its check, against internal photoemission from one group on 12 channels and photoemission from seven groups on silicon. Between channels, a change in the insulator's conduction edge over the channel's valence edge was 0.68 eV off (root mean square), where 0.5 was allowed and predicting no change gives 0.70. A change of insulator was 0.69 eV off for electrons, against 0.64, and 0.87 for holes, against 0.92. Without silica, both were about twice as far off as predicting no change. Against internal photoemission, the conduction edges of insulators other than silica lay 0.5 eV too low on silicon, on average, and 0.5 eV too high on germanium. Barriers for holes were 0.7 eV too high on average, and Al₂O₃'s and HfO₂'s on silicon 0.9 to 2.3 eV too high. Nine of the alloy channels weren't compared, SiGe among them. The channel's gap, which the barrier for electrons subtracts, is unchecked, as are the density, the permittivity and the bonds.", "properties": {}}, "caveats": ["The potential feels no long-range field, and it sets where the ions near the interface end up, and so the interface's dipole. Melting eight pairs again in r²SCAN moved their mean barriers by up to 0.7 eV, and the standard errors leave that out.", "A stack has a gap if r²SCAN gives it over 0.3 eV at its one k-point. The others are averaged in, and the mean is unsound if they are the majority.", "By our own rule, a cell is partly crystallised if its cations' strongest Bragg peak is over half a perfect crystal's. Glassy ones have 0.15 to 0.4 of it, and some lie between.", "The hybrid's gaps of these glasses can miss those of real films by about 2 eV either way. Silica's is 9.9 eV against a measured 8.9 (Afanas'ev and Stesmans, 2000)."], "this_stack": {"electron_barrier_ev": 4.127, "hole_barrier_ev": 3.933, "r2scan_gap_at_one_k_point_ev": 1.486}, "mean_of_all_stacks": {"electron_barrier_ev": 4.207, "hole_barrier_ev": 3.854, "percent_with_a_gap": 90.0}, "partly_crystallised": false, "strongest_bragg_peak_of_the_cations": 0.129, "mean_atom_of_the_channel_faces": {"bonds_to_insulator_anions": 1.938, "bonds_to_insulator_cations": 0.188, "bonds_along_the_face": 0.0, "share_with_under_four_bonds": 0.125}, "largest_force_left_ev_angstrom": 0.037, "quench_ps": 13.8, "structure_from_learned_potential": {"lattice_angstrom": [[11.336, 0.0, 0.0], [0.0, 11.336, 0.0], [0.0, 0.0, 33.024]], "sites_fractional": [["Ga", 0.027, 0.0229, 0.421], ["Ga", 0.2481, 0.2599, 0.4221], ["Ga", 0.9891, 0.4942, 0.4123], ["Ga", 0.255, 0.7687, 0.4459], ["Ga", 0.5036, 0.0123, 0.4289], ["Ga", 0.7038, 0.219, 0.4366], ["Ga", 0.5436, 0.5391, 0.4322], ["Ga", 0.7403, 0.7617, 0.4282], ["As", 0.1351, 0.383, 0.3781], ["As", 0.3836, 0.1335, 0.384], ["As", 0.1349, 0.8666, 0.3895], ["As", 0.3773, 0.6374, 0.3955], ["As", 0.6279, 0.3779, 0.39], ["As", 0.8677, 0.1314, 0.3891], ["As", 0.6133, 0.8751, 0.3842], ["As", 0.8729, 0.6445, 0.3844], ["Ga", 0.9965, 0.2502, 0.3426], ["Ga", 0.2553, 0.9992, 0.3447], ["Ga", 0.0075, 0.7547, 0.3426], ["Ga", 0.2644, 0.5143, 0.3435], ["Ga", 0.5087, 0.2571, 0.3427], ["Ga", 0.749, 0.0012, 0.3444], ["Ga", 0.4938, 0.7473, 0.3439], ["Ga", 0.7523, 0.5005, 0.3443], ["As", 0.125, 0.125, 0.3004], ["As", 0.375, 0.375, 0.3004], ["As", 0.125, 0.625, 0.3004], ["As", 0.375, 0.875, 0.3004], ["As", 0.625, 0.125, 0.3004], ["As", 0.875, 0.375, 0.3004], ["As", 0.625, 0.625, 0.3004], ["As", 0.875, 0.875, 0.3004], ["Ga", 0.0, 0.0, 0.2575], ["Ga", 0.25, 0.25, 0.2575], ["Ga", 0.0, 0.5, 0.2575], ["Ga", 0.25, 0.75, 0.2575], ["Ga", 0.5, 0.0, 0.2575], ["Ga", 0.75, 0.25, 0.2575], ["Ga", 0.5, 0.5, 0.2575], ["Ga", 0.75, 0.75, 0.2575], ["As", 0.125, 0.375, 0.2145], ["As", 0.375, 0.125, 0.2145], ["As", 0.125, 0.875, 0.2145], ["As", 0.375, 0.625, 0.2145], ["As", 0.625, 0.375, 0.2145], ["As", 0.875, 0.125, 0.2145], ["As", 0.625, 0.875, 0.2145], ["As", 0.875, 0.625, 0.2145], ["Ga", 0.0, 0.25, 0.1716], ["Ga", 0.25, 0.0, 0.1716], ["Ga", 0.0, 0.75, 0.1716], ["Ga", 0.25, 0.5, 0.1716], ["Ga", 0.5, 0.25, 0.1716], ["Ga", 0.75, 0.0, 0.1716], ["Ga", 0.5, 0.75, 0.1716], ["Ga", 0.75, 0.5, 0.1716], ["As", 0.125, 0.125, 0.1287], ["As", 0.375, 0.375, 0.1287], ["As", 0.125, 0.625, 0.1287], ["As", 0.375, 0.875, 0.1287], ["As", 0.625, 0.125, 0.1287], ["As", 0.875, 0.375, 0.1287], ["As", 0.625, 0.625, 0.1287], ["As", 0.875, 0.875, 0.1287], ["Ga", 0.9935, 0.0043, 0.0863], ["Ga", 0.245, 0.2636, 0.085], ["Ga", 0.0083, 0.4896, 0.0859], ["Ga", 0.248, 0.7496, 0.0877], ["Ga", 0.496, 0.0074, 0.0873], ["Ga", 0.7543, 0.2499, 0.084], ["Ga", 0.4988, 0.5018, 0.0852], ["Ga", 0.7488, 0.7494, 0.0866], ["As", 0.1181, 0.3701, 0.0377], ["As", 0.3806, 0.1438, 0.0453], ["As", 0.1151, 0.8719, 0.0476], ["As", 0.3658, 0.6253, 0.0427], ["As", 0.625, 0.375, 0.0422], ["As", 0.8725, 0.1174, 0.0374], ["As", 0.6294, 0.8864, 0.0465], ["As", 0.8734, 0.6143, 0.0458], ["Ga", 0.0085, 0.1924, 0.9852], ["Ga", 0.2492, 0.0072, 0.015], ["Ga", 0.9959, 0.7368, 0.005], ["Ga", 0.2196, 0.5248, 0.9966], ["Ga", 0.5232, 0.2402, 0.9957], ["Ga", 0.7171, 0.0183, 0.9946], ["Ga", 0.4753, 0.7852, 0.0138], ["Ga", 0.7678, 0.4792, 0.0011], ["Si", 0.8289, 0.3382, 0.7945], ["O", 0.8818, 0.7764, 0.7598], ["O", 0.9017, 0.9184, 0.6203], ["O", 0.3877, 0.9615, 0.9114], ["Si", 0.1034, 0.021, 0.9352], ["O", 0.1921, 0.0547, 0.5138], ["O", 0.8779, 0.3147, 0.7494], ["O", 0.3251, 0.8856, 0.4782], ["Si", 0.0162, 0.8785, 0.5947], ["O", 0.02, 0.3184, 0.6875], ["O", 0.746, 0.9843, 0.6805], ["O", 0.0947, 0.6966, 0.7722], ["O", 0.4661, 0.8652, 0.8239], ["Be", 0.4641, 0.2844, 0.8898], ["O", 0.7656, 0.2269, 0.8163], ["Si", 0.4602, 0.0047, 0.8152], ["Si", 0.7794, 0.5124, 0.6563], ["O", 0.4961, 0.0696, 0.6206], ["O", 0.5805, 0.0705, 0.8308], ["O", 0.0575, 0.7455, 0.6025], ["O", 0.8427, 0.8254, 0.8878], ["Si", 0.4141, 0.7047, 0.5744], ["O", 0.8196, 0.8822, 0.4564], ["O", 0.322, 0.9682, 0.6434], ["O", 0.5725, 0.1263, 0.5485], ["O", 0.2805, 0.7152, 0.8465], ["O", 0.0973, 0.6819, 0.8956], ["O", 0.4541, 0.6509, 0.8037], ["O", 0.4824, 0.3362, 0.9544], ["Si", 0.5299, 0.5184, 0.7004], ["O", 0.1828, 0.0573, 0.8971], ["O", 0.8082, 0.6263, 0.6309], ["Si", 0.7402, 0.9708, 0.4838], ["O", 0.6267, 0.5286, 0.8533], ["O", 0.2989, 0.4885, 0.9513], ["O", 0.9884, 0.1235, 0.551], ["Si", 0.4697, 0.3344, 0.7669], ["O", 0.4314, 0.7211, 0.6224], ["O", 0.5056, 0.7897, 0.9541], ["O", 0.2275, 0.6106, 0.6303], ["O", 0.6563, 0.6395, 0.447], ["O", 0.3595, 0.3523, 0.4484], ["O", 0.6055, 0.2513, 0.4799], ["O", 0.6546, 0.6501, 0.5274], ["Si", 0.3644, 0.124, 0.741], ["Be", 0.1313, 0.136, 0.4748], ["O", 0.568, 0.2882, 0.8573], ["Si", 0.1235, 0.5585, 0.7787], ["O", 0.4213, 0.1405, 0.6974], ["O", 0.5466, 0.6244, 0.7314], ["O", 0.1431, 0.1422, 0.6549], ["O", 0.8572, 0.5918, 0.8396], ["O", 0.6503, 0.433, 0.5559], ["Si", 0.5623, 0.6845, 0.9227], ["O", 0.2754, 0.7275, 0.5648], ["Si", 0.8764, 0.9069, 0.8497], ["Si", 0.7109, 0.3473, 0.5899], ["Si", 0.4281, 0.4553, 0.9352], ["O", 0.7966, 0.4357, 0.9511], ["O", 0.1083, 0.8796, 0.9425], ["O", 0.6526, 0.0478, 0.4521], ["Be", 0.8992, 0.1286, 0.8969], ["Be", 0.3916, 0.8673, 0.6738], ["O", 0.6646, 0.8873, 0.5129], ["O", 0.4556, 0.4287, 0.8043], ["O", 0.3445, 0.0511, 0.8395], ["O", 0.2742, 0.4764, 0.5096], ["O", 0.2922, 0.7532, 0.9324], ["O", 0.7469, 0.928, 0.9512], ["O", 0.0685, 0.9212, 0.7632], ["Si", 0.1813, 0.0047, 0.6481], ["O", 0.7879, 0.2461, 0.5673], ["Si", 0.6503, 0.8805, 0.6935], ["O", 0.5761, 0.2464, 0.7785], ["O", 0.4319, 0.4247, 0.8871], ["O", 0.7699, 0.8954, 0.8155], ["Si", 0.3803, 0.8585, 0.9431], ["Be", 0.4745, 0.0567, 0.6688], ["O", 0.8547, 0.2535, 0.9025], ["Si", 0.0183, 0.1795, 0.6777], ["O", 0.1247, 0.9659, 0.6055], ["O", 0.1193, 0.2715, 0.4792], ["O", 0.6113, 0.1229, 0.9775], ["O", 0.0031, 0.3307, 0.9591], ["O", 0.8692, 0.4897, 0.6943], ["O", 0.3535, 0.2519, 0.7631], ["O", 0.9881, 0.8366, 0.8285], ["O", 0.5051, 0.4878, 0.4911], ["O", 0.9653, 0.463, 0.8962], ["O", 0.9055, 0.7596, 0.9615], ["O", 0.0128, 0.8962, 0.5447], ["O", 0.1163, 0.5733, 0.555], ["Si", 0.6045, 0.1315, 0.5964], ["O", 0.5132, 0.929, 0.6848], ["Si", 0.3283, 0.9906, 0.5117], ["Be", 0.3901, 0.0015, 0.6018], ["Be", 0.5564, 0.6621, 0.773], ["O", 0.6441, 0.4987, 0.6723], ["O", 0.2344, 0.0667, 0.74], ["Be", 0.7317, 0.7344, 0.6277], ["O", 0.1691, 0.114, 0.4306], ["O", 0.2581, 0.5281, 0.7766], ["O", 0.4185, 0.2918, 0.5235], ["O", 0.0141, 0.1067, 0.7201], ["O", 0.3589, 0.9016, 0.9901], ["O", 0.706, 0.798, 0.5872], ["Si", 0.1122, 0.0064, 0.7286], ["Si", 0.7529, 0.8095, 0.7772], ["O", 0.6656, 0.8599, 0.7429], ["O", 0.7231, 0.0589, 0.6065], ["O", 0.3765, 0.1922, 0.9014], ["O", 0.3265, 0.7599, 0.6875], ["Si", 0.801, 0.8082, 0.9336], ["O", 0.1752, 0.6732, 0.4806], ["Si", 0.7263, 0.5622, 0.822], ["O", 0.6074, 0.268, 0.6106], ["O", 0.4949, 0.7969, 0.5504], ["Be", 0.1632, 0.6596, 0.857], ["O", 0.1296, 0.9324, 0.6863], ["O", 0.5212, 0.5638, 0.9437], ["Si", 0.9016, 0.3663, 0.9263], ["O", 0.7418, 0.4532, 0.7903], ["O", 0.0412, 0.479, 0.7495], ["Si", 0.4171, 0.7402, 0.8404], ["O", 0.9758, 0.0849, 0.9364], ["O", 0.0117, 0.0425, 0.478], ["Si", 0.3233, 0.0721, 0.8871], ["Si", 0.1492, 0.7414, 0.9344], ["Si", 0.167, 0.6625, 0.5895], ["O", 0.9239, 0.3664, 0.437], ["Si", 0.1565, 0.5578, 0.508], ["Be", 0.5288, 0.4305, 0.8496], ["Si", 0.0012, 0.3503, 0.4782], ["O", 0.6862, 0.6837, 0.7942], ["O", 0.4591, 0.572, 0.5618], ["O", 0.4421, 0.0312, 0.7679], ["O", 0.8988, 0.0388, 0.863], ["O", 0.9062, 0.1343, 0.6507], ["O", 0.1532, 0.0874, 0.9773], ["O", 0.5007, 0.3988, 0.7253], ["Si", 0.5125, 0.1892, 0.5101], ["O", 0.4127, 0.5402, 0.6725], ["O", 0.7937, 0.4038, 0.6234], ["Si", 0.345, 0.6545, 0.6562], ["O", 0.9391, 0.379, 0.8228], ["O", 0.4958, 0.7177, 0.8815], ["O", 0.9019, 0.2948, 0.5068], ["Si", 0.574, 0.5361, 0.5351], ["O", 0.6725, 0.7685, 0.6674], ["Si", 0.8199, 0.0232, 0.6405], ["Si", 0.6385, 0.7844, 0.5463], ["Si", 0.8667, 0.1833, 0.5342], ["Si", 0.0503, 0.0192, 0.5248], ["Si", 0.9617, 0.4965, 0.8494], ["Si", 0.3822, 0.3994, 0.4933], ["Si", 0.0087, 0.8056, 0.7812], ["Be", 0.3774, 0.5378, 0.7946], ["O", 0.8, 0.079, 0.509], ["O", 0.0461, 0.4868, 0.4858], ["O", 0.1245, 0.6621, 0.9767], ["O", 0.4283, 0.0812, 0.4885], ["O", 0.3578, 0.9848, 0.5584], ["O", 0.0884, 0.5522, 0.8304], ["Si", 0.9526, 0.4033, 0.7201], ["O", 0.7001, 0.7031, 0.9295], ["Si", 0.6251, 0.2045, 0.8223]]}, "structure_after_r2scan": {"lattice_angstrom": [[11.336, 0.0, 0.0], [0.0, 11.336, 0.0], [0.0, 0.0, 33.024]], "sites_fractional": [["Ga", 0.0233, 0.0226, 0.42], ["Ga", 0.2513, 0.2492, 0.4192], ["Ga", 0.9949, 0.4933, 0.4175], ["Ga", 0.2453, 0.7676, 0.4452], ["Ga", 0.5149, 0.999, 0.419], ["Ga", 0.6948, 0.2151, 0.4382], ["Ga", 0.5386, 0.5366, 0.431], ["Ga", 0.743, 0.7526, 0.4276], ["As", 0.1346, 0.3812, 0.3793], ["As", 0.3859, 0.1254, 0.3818], ["As", 0.1317, 0.8665, 0.3888], ["As", 0.373, 0.6359, 0.3956], ["As", 0.6262, 0.3751, 0.3906], ["As", 0.8629, 0.1315, 0.3895], ["As", 0.6235, 0.8624, 0.3795], ["As", 0.877, 0.6368, 0.3856], ["Ga", 0.9948, 0.2505, 0.3437], ["Ga", 0.2514, 0.9959, 0.3437], ["Ga", 0.0054, 0.7527, 0.3428], ["Ga", 0.2624, 0.5125, 0.3438], ["Ga", 0.5087, 0.258, 0.3423], ["Ga", 0.752, 0.0024, 0.3432], ["Ga", 0.4888, 0.7412, 0.3428], ["Ga", 0.7522, 0.4983, 0.345], ["As", 0.125, 0.125, 0.3004], ["As", 0.375, 0.375, 0.3004], ["As", 0.125, 0.625, 0.3004], ["As", 0.375, 0.875, 0.3004], ["As", 0.625, 0.125, 0.3004], ["As", 0.875, 0.375, 0.3004], ["As", 0.625, 0.625, 0.3004], ["As", 0.875, 0.875, 0.3004], ["Ga", 0.0, 0.0, 0.2575], ["Ga", 0.25, 0.25, 0.2575], ["Ga", 0.0, 0.5, 0.2575], ["Ga", 0.25, 0.75, 0.2575], ["Ga", 0.5, 0.0, 0.2575], ["Ga", 0.75, 0.25, 0.2575], ["Ga", 0.5, 0.5, 0.2575], ["Ga", 0.75, 0.75, 0.2575], ["As", 0.125, 0.375, 0.2145], ["As", 0.375, 0.125, 0.2145], ["As", 0.125, 0.875, 0.2145], ["As", 0.375, 0.625, 0.2145], ["As", 0.625, 0.375, 0.2145], ["As", 0.875, 0.125, 0.2145], ["As", 0.625, 0.875, 0.2145], ["As", 0.875, 0.625, 0.2145], ["Ga", 0.0, 0.25, 0.1716], ["Ga", 0.25, 0.0, 0.1716], ["Ga", 0.0, 0.75, 0.1716], ["Ga", 0.25, 0.5, 0.1716], ["Ga", 0.5, 0.25, 0.1716], ["Ga", 0.75, 0.0, 0.1716], ["Ga", 0.5, 0.75, 0.1716], ["Ga", 0.75, 0.5, 0.1716], ["As", 0.125, 0.125, 0.1287], ["As", 0.375, 0.375, 0.1287], ["As", 0.125, 0.625, 0.1287], ["As", 0.375, 0.875, 0.1287], ["As", 0.625, 0.125, 0.1287], ["As", 0.875, 0.375, 0.1287], ["As", 0.625, 0.625, 0.1287], ["As", 0.875, 0.875, 0.1287], ["Ga", 0.9926, 0.0041, 0.0855], ["Ga", 0.2448, 0.2617, 0.0845], ["Ga", 0.0084, 0.4882, 0.0856], ["Ga", 0.2481, 0.748, 0.0868], ["Ga", 0.4971, 0.0049, 0.0869], ["Ga", 0.7552, 0.2484, 0.0834], ["Ga", 0.4982, 0.5016, 0.0849], ["Ga", 0.7484, 0.7488, 0.0863], ["As", 0.115, 0.366, 0.0365], ["As", 0.3783, 0.1379, 0.045], ["As", 0.1116, 0.8678, 0.0468], ["As", 0.3619, 0.6196, 0.041], ["As", 0.623, 0.3726, 0.0424], ["As", 0.869, 0.1139, 0.0357], ["As", 0.6273, 0.883, 0.0446], ["As", 0.8718, 0.6113, 0.0464], ["Ga", 0.008, 0.1865, 0.9837], ["Ga", 0.2458, 0.002, 0.0144], ["Ga", 0.9885, 0.7351, 0.004], ["Ga", 0.2125, 0.5194, 0.994], ["Ga", 0.5176, 0.237, 0.9968], ["Ga", 0.7101, 0.015, 0.9918], ["Ga", 0.4715, 0.78, 0.0126], ["Ga", 0.7692, 0.4733, 0.0019], ["Si", 0.8132, 0.3296, 0.7914], ["O", 0.8626, 0.7613, 0.7588], ["O", 0.8837, 0.9067, 0.618], ["O", 0.3848, 0.9523, 0.9099], ["Si", 0.0921, 0.0078, 0.9349], ["O", 0.1779, 0.0509, 0.5145], ["O", 0.8615, 0.308, 0.7462], ["O", 0.307, 0.8796, 0.4797], ["Si", 0.9988, 0.8682, 0.5924], ["O", 0.0013, 0.3099, 0.6841], ["O", 0.7293, 0.972, 0.6784], ["O", 0.0796, 0.6891, 0.7681], ["O", 0.4519, 0.8539, 0.8212], ["Be", 0.4438, 0.2709, 0.8829], ["O", 0.7496, 0.2165, 0.8121], ["Si", 0.4434, 0.9929, 0.8121], ["Si", 0.7626, 0.5056, 0.6547], ["O", 0.4785, 0.0636, 0.6203], ["O", 0.5664, 0.0583, 0.8248], ["O", 0.039, 0.7337, 0.598], ["O", 0.8436, 0.8158, 0.8886], ["Si", 0.396, 0.6973, 0.5698], ["O", 0.8129, 0.8765, 0.4561], ["O", 0.3051, 0.9594, 0.6427], ["O", 0.5554, 0.1213, 0.5481], ["O", 0.2627, 0.7093, 0.8442], ["O", 0.0851, 0.6725, 0.8947], ["O", 0.4359, 0.6405, 0.8018], ["O", 0.4509, 0.3365, 0.9616], ["Si", 0.5107, 0.5093, 0.6977], ["O", 0.1743, 0.0371, 0.8967], ["O", 0.7851, 0.6201, 0.6289], ["Si", 0.7294, 0.9627, 0.4826], ["O", 0.6097, 0.5167, 0.8512], ["O", 0.284, 0.4933, 0.9463], ["O", 0.974, 0.1208, 0.5494], ["Si", 0.4509, 0.3251, 0.764], ["O", 0.4111, 0.7191, 0.6177], ["O", 0.4949, 0.7769, 0.9526], ["O", 0.2118, 0.6022, 0.626], ["O", 0.6483, 0.639, 0.4464], ["O", 0.3553, 0.3431, 0.4472], ["O", 0.5902, 0.2427, 0.4796], ["O", 0.6438, 0.6413, 0.5269], ["Si", 0.3392, 0.1147, 0.74], ["Be", 0.1231, 0.1338, 0.4753], ["O", 0.549, 0.2746, 0.8518], ["Si", 0.1068, 0.551, 0.7761], ["O", 0.3918, 0.1298, 0.6958], ["O", 0.5242, 0.6131, 0.7296], ["O", 0.1241, 0.1319, 0.6527], ["O", 0.8387, 0.5816, 0.8377], ["O", 0.6352, 0.4243, 0.5552], ["Si", 0.5493, 0.6738, 0.9199], ["O", 0.257, 0.716, 0.5596], ["Si", 0.8662, 0.8942, 0.8489], ["Si", 0.6966, 0.3391, 0.5891], ["Si", 0.4135, 0.4461, 0.9343], ["O", 0.8047, 0.4176, 0.9541], ["O", 0.0891, 0.8668, 0.9434], ["O", 0.6449, 0.0412, 0.4504], ["Be", 0.8913, 0.1166, 0.8954], ["Be", 0.3743, 0.8585, 0.673], ["O", 0.6528, 0.8783, 0.5111], ["O", 0.4392, 0.4188, 0.8018], ["O", 0.3321, 0.0407, 0.8382], ["O", 0.2625, 0.4748, 0.5046], ["O", 0.2795, 0.7506, 0.931], ["O", 0.7302, 0.9217, 0.9483], ["O", 0.0398, 0.9147, 0.761], ["Si", 0.1642, 0.9946, 0.6472], ["O", 0.7754, 0.2401, 0.5664], ["Si", 0.6317, 0.8715, 0.6927], ["O", 0.5601, 0.2377, 0.7733], ["O", 0.4214, 0.4081, 0.8865], ["O", 0.7554, 0.8784, 0.8162], ["Si", 0.3727, 0.8504, 0.9421], ["Be", 0.452, 0.0479, 0.668], ["O", 0.85, 0.2431, 0.9008], ["Si", 0.9985, 0.1706, 0.6746], ["O", 0.1083, 0.9514, 0.6051], ["O", 0.1017, 0.2651, 0.4825], ["O", 0.6113, 0.1276, 0.9759], ["O", 0.0143, 0.3162, 0.953], ["O", 0.8556, 0.4862, 0.692], ["O", 0.3349, 0.2421, 0.7626], ["O", 0.9751, 0.8219, 0.8265], ["O", 0.4956, 0.4839, 0.4896], ["O", 0.9542, 0.4547, 0.8934], ["O", 0.8802, 0.7497, 0.9648], ["O", 0.9957, 0.8924, 0.543], ["O", 0.0993, 0.5623, 0.5504], ["Si", 0.5869, 0.1239, 0.5958], ["O", 0.495, 0.9216, 0.6843], ["Si", 0.3141, 0.9867, 0.512], ["Be", 0.3739, 0.9935, 0.6015], ["Be", 0.5375, 0.6524, 0.771], ["O", 0.6295, 0.4869, 0.6721], ["O", 0.2067, 0.0641, 0.7415], ["Be", 0.7058, 0.7262, 0.6265], ["O", 0.1648, 0.1131, 0.4315], ["O", 0.241, 0.5186, 0.7745], ["O", 0.4069, 0.2931, 0.5238], ["O", 0.9906, 0.0983, 0.717], ["O", 0.3547, 0.8961, 0.9889], ["O", 0.6771, 0.7924, 0.5869], ["Si", 0.0889, 0.0002, 0.7275], ["Si", 0.7354, 0.7979, 0.7767], ["O", 0.6495, 0.8519, 0.7423], ["O", 0.705, 0.0493, 0.6046], ["O", 0.3635, 0.1811, 0.9001], ["O", 0.3105, 0.7485, 0.6845], ["Si", 0.7872, 0.8003, 0.9327], ["O", 0.1565, 0.6655, 0.4752], ["Si", 0.7087, 0.5513, 0.8198], ["O", 0.5943, 0.2598, 0.6104], ["O", 0.4762, 0.7855, 0.544], ["Be", 0.1457, 0.654, 0.8551], ["O", 0.1146, 0.9246, 0.6861], ["O", 0.5124, 0.5513, 0.9403], ["Si", 0.9027, 0.3537, 0.9245], ["O", 0.7244, 0.4434, 0.7878], ["O", 0.026, 0.4703, 0.7466], ["Si", 0.3999, 0.7308, 0.8384], ["O", 0.966, 0.0733, 0.9354], ["O", 0.0017, 0.0392, 0.4764], ["Si", 0.3132, 0.0587, 0.8861], ["Si", 0.1379, 0.7321, 0.9333], ["Si", 0.1497, 0.6518, 0.5851], ["O", 0.9177, 0.3574, 0.4331], ["Si", 0.1424, 0.5515, 0.5036], ["Be", 0.5135, 0.4191, 0.8469], ["Si", 0.984, 0.3389, 0.4762], ["O", 0.6668, 0.672, 0.7921], ["O", 0.4445, 0.5636, 0.5601], ["O", 0.4174, 0.0184, 0.7652], ["O", 0.888, 0.0276, 0.8609], ["O", 0.8874, 0.1241, 0.6476], ["O", 0.1468, 0.0762, 0.9759], ["O", 0.4737, 0.3902, 0.7219], ["Si", 0.4942, 0.1845, 0.5098], ["O", 0.4007, 0.5337, 0.6668], ["O", 0.7795, 0.3966, 0.6223], ["Si", 0.3295, 0.6473, 0.6516], ["O", 0.9223, 0.3708, 0.8201], ["O", 0.4782, 0.7075, 0.8794], ["O", 0.8769, 0.2861, 0.5024], ["Si", 0.5611, 0.5284, 0.5341], ["O", 0.6488, 0.7576, 0.667], ["Si", 0.8019, 0.0118, 0.6381], ["Si", 0.6206, 0.7765, 0.544], ["Si", 0.8511, 0.1771, 0.5327], ["Si", 0.036, 0.0156, 0.5235], ["Si", 0.9453, 0.488, 0.8468], ["Si", 0.373, 0.3956, 0.4915], ["Si", 0.9903, 0.7943, 0.7788], ["Be", 0.3608, 0.528, 0.792], ["O", 0.7859, 0.0702, 0.5086], ["O", 0.031, 0.4801, 0.4807], ["O", 0.1134, 0.655, 0.9758], ["O", 0.406, 0.0825, 0.4901], ["O", 0.3423, 0.973, 0.5587], ["O", 0.0694, 0.5476, 0.8274], ["Si", 0.9369, 0.3962, 0.717], ["O", 0.6869, 0.6966, 0.9248], ["Si", 0.609, 0.193, 0.8167]]}, "definitions": "The barrier for holes is the channel's valence edge less the insulator's, and that for electrons is the insulator's conduction edge less the channel's. By our own rule, the glass's valence edge passes over one filled level for every 20 anions, which in oxides usually puts it 0.2 to 0.7 eV under the highest, and with nitrogen can put it further. Its conduction edge passes over up to as many empty levels that are spread over fewer than ten atoms.", "run_times": ["r²SCAN and HSE06 on the channel's crystal in our DFT code (8 atoms): 46 s on 16 vCPUs (Intel Xeon).", "melt, quench and vibrations of the glass with PET-MAD, 6 runs (126 atoms): 2,245 to 2,468 s each on 4 vCPUs (AMD EPYC).", "r²SCAN relaxation of the glass in our DFT code, 6 runs (126 atoms): 110 to 371 s each on 16 vCPUs (AMD EPYC).", "levels of the glass in our DFT code, once with HSE06 and twice with dielectric-dependent PBE0, 6 runs (126 atoms): 200 to 376 s each on 16 vCPUs (AMD EPYC, Intel Xeon).", "melt and quench of the insulator on the channel with PET-MAD, 10 runs (254 atoms): 1,290 to 2,238 s each on 16 vCPUs (AMD EPYC).", "r²SCAN relaxation of the stack in our DFT code, 10 runs (254 atoms): 212 to 750 s each on 16 vCPUs (AMD EPYC, Intel Xeon)."]}